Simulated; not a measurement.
{"formula": "PtS2", "space_group": "P-3m1", "property": "point defect", "of": {"defect": "Mn on Pt's site"}, "method": {"name": "HSE06 supercell at one k-point, with the atoms held where r²SCAN+rVV10 left them after a search in PBEsol, and corrected for its size", "program": "VASP 6.6.1, with our DFT code for the band gap and the permittivities, our DFT code for the step to the valence-band top, and pydefect 0.10.1 for the correction", "known_error": "Twelve levels of V to Ni in five semiconductors, none an oxide or halide, lay 0.2 eV too near the valence band on average and up to 0.75. Any check of this hybrid's levels against measurement, here or in the notes, used r²SCAN's step from the supercell's highest filled level to the valence-band top. None was repeated with the hybrid's own step, which is used here. That step is calculated in our DFT code, and is taken to be the same in VASP."}, "notes": ["Charges from +3 to −3 were calculated, in a supercell of 54 atoms whose images lie 10.7 Å apart. There, at one mean-value k-point, away from Γ, VASP relaxed 35 defect structures with PBEsol, and then, with r²SCAN+rVV10, the best at each charge that the defect held. A relaxation stops, often at its first step in the second functional, once it is predicted to gain under 4 meV more in the first or 8 meV in the second, and that gain is counted. One that runs out of steps may have up to 50 meV left. The size correction (after Kumagai and Oba) uses a static permittivity of 9.9 to 19.4 by axis.", "Only the nearest neighbours are listed, so longer bonds may be left out."], "caution": "The crystal's structure or ground state is in some doubt; see the notes after the results.", "structure": {"cell": {"a": 3.552, "c": 5.127}, "sites": [["Pt", "1a", 0, 0, 0], ["S", "2d", "1/3", "2/3", 0.2391]], "relaxed_in": "r²SCAN+rVV10", "starting_structure": "a measured one from the Crystallography Open Database"}, "values": {"host_band_gap_eV": 1.22, "stable_charges": [0, -1], "transition_levels": [{"charges": "0/-1", "above_valence_band_eV": 0.64, "below_conduction_band_eV": 0.58}]}, "ground_state": {"method": "r²SCAN+rVV10", "program": "our DFT code", "energy_above_hull_meV_per_atom": 0, "magnetic_order": "none"}, "notes_on_the_results": {"notes": ["VASP then ran HSE06 on two of the defect's structures and on the perfect cell, with the atoms held. Those are the states that were stable in r²SCAN or might become so, and the hybrid hasn't tested any other charge. The valence-band top is the perfect cell's highest level, moved by HSE06's own step from its k-point to the true top, and the gap of 1.2 eV is HSE06's by our DFT code. These values leave out spin–orbit coupling, which widens the ground state's gap by 0.05 eV. The step from the perfect cell's highest filled level to the valence-band top is 0.23 eV, by two HSE06 runs in our DFT code on r²SCAN+rVV10's structures: the perfect supercell at its one k-point, and the crystal's own cell on a k-mesh. Having only one k-point shifts that level, usually downwards through the exact exchange, and counting the step from it cancels that error.", "As the Fermi level rises through the gap, the defect's charge goes from 0 to −1. (0/−1) lies 0.64 eV above the valence-band top and 0.58 eV below the conduction-band bottom. No positive state was found to be stable in the gap.", "Counting from the valence-band top, the study from r²SCAN+rVV10's energies, in the same gap, has (0/−1) at 0.90 eV.", "At a charge of 0, with three unpaired electrons and 82% of the atoms' spin on one Mn, it has 6 S at 2.37 Å, where Pt had 6 S at 2.39 Å. At a charge of −1, with four unpaired electrons and 90% of the atoms' spin on one Mn, it has 6 S at 2.36 to 2.47 Å, where Pt had 6 S at 2.39 Å.", "Where Mn has a partly filled d or f shell, its levels are less sure, since its structures and spins are r²SCAN's, and a hybrid too can misplace such a shell. This method has missed carriers that trap themselves on low-spin Co in its oxides, so it may miss one on Pt here, and a level near a band edge may in truth be deeper.", "The remaining notes are on the crystal's structure and ground state.", "At its size, the gap in r²SCAN+rVV10 is typically 20 to 40% too narrow, by our tests, and can be under half the real one."]}, "run_times": {"this_property": ["Our DFT code, r²SCAN single point, 2 runs (3 atoms): 2 s (240 k-points) and 7 s (864 k-points) on 4 vCPUs (Intel Xeon).", "Our DFT code, r²SCAN single point with band energies, 4 runs (3 atoms): from 2 s (384 k-points, bands at 4 k-points) to 11 s (450 k-points, bands at 232 k-points) on 4 vCPUs, summing to 23 s.", "Our DFT code, HSE06 single point with band energies (3 atoms, 288 k-points, bands at 3 k-points): 16 s on 16 vCPUs (AMD EPYC).", "Our DFT code, HSE06 single point (3 atoms, 288 k-points): 7 s on 16 vCPUs (AMD EPYC).", "Our DFT code, r²SCAN DFPT Γ-point phonons, permittivity and Born charges with their ground state (3 atoms, 450 k-points, 576-point k-mesh for the field's response in a reduced basis): 79 s on 4 vCPUs (AMD EPYC).", "pydefect, finite-size charge corrections, 38 runs: 2 to 3 s each on 4 vCPUs, summing to 83 s.", "Our DFT code, HSE06 single point of the perfect supercell for the step to the valence-band top (54 atoms, 1 k-point): 42 s on 16 vCPUs (Intel Xeon).", "Our DFT code, HSE06 single point with band edges for the step to the valence-band top (3 atoms, 320 k-points): 16 s on 16 vCPUs (Intel Xeon).", "Its runs, timed or not, include those on the perfect crystal, and the semilocal search for the defect's structures."]}}